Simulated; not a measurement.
{"formula": "Sr4RhCuZn2", "space_group": "P-6m2", "property": "electric field gradients and quadrupole couplings", "method": {"name": "r²SCAN+rVV10", "program": "dft", "known_error": "In our tests on 74 crystals, 83 quadrupole couplings of various elements lay typically 10% from the measured ones, and within 25% four times in five, though small ones can be far off."}, "notes": ["The gradients are for atoms at rest. Vzz is the tensor's principal value of largest size. A coupling is the size of eQVzz/h, for the isotope's tabulated quadrupole moment Q (Stone, IAEA, INDC(NDS)-0833, 2021). A site's number counts its element's sites in the structure's order."], "structure": {"cell": {"a": 4.326, "c": 15.833}, "sites": [["Sr", "2g", 0, 0, 0.3696], ["Sr", "2h", "1/3", "2/3", 0.1265], ["Rh", "1e", "2/3", "1/3", 0], ["Cu", "1f", "2/3", "1/3", 0.5], ["Zn", "1a", 0, 0, 0], ["Zn", "1d", "1/3", "2/3", 0.5]], "relaxed_in": "r²SCAN+rVV10", "starting_structure": "a calculated one from the Open Quantum Materials Database"}, "values": {"sites": {"Sr1": {"Vzz_1e21_V_per_m2": -0.81, "asymmetry": 0.0, "isotope": "87Sr", "quadrupole_coupling_size_MHz": 5.97, "highest_NQR_line_MHz": 0.995}, "Sr2": {"Vzz_1e21_V_per_m2": -1.55, "asymmetry": 0.0, "isotope": "87Sr", "quadrupole_coupling_size_MHz": 11.4, "highest_NQR_line_MHz": 1.9}, "Rh": {"Vzz_1e21_V_per_m2": 3.96, "asymmetry": 0.0}, "Cu": {"Vzz_1e21_V_per_m2": 3.57, "asymmetry": 0.0, "Vzz_axis": "along c", "isotope": "63Cu", "quadrupole_coupling_size_MHz": 19.0, "highest_NQR_line_MHz": 9.48}, "Zn1": {"Vzz_1e21_V_per_m2": 7.68, "asymmetry": 0.0, "isotope": "67Zn", "quadrupole_coupling_size_MHz": 22.6, "highest_NQR_line_MHz": 6.79}, "Zn2": {"Vzz_1e21_V_per_m2": 4.71, "asymmetry": 0.0, "isotope": "67Zn", "quadrupole_coupling_size_MHz": 13.9, "highest_NQR_line_MHz": 4.17}}}, "ground_state": {"method": "r²SCAN+rVV10", "program": "dft", "energy_above_hull_meV_per_atom": 0, "magnetic_order": "none"}, "notes_on_the_results": {"notes": ["By Löwdin's projections, Cu's d orbitals hold 9.79 electrons, and dxy + dx²−y² − (dxz + dyz)/2 − dz² is 0.00, with z along the axis of Vzz. These counts move charge from anions to cations, so they compare only between sites with like neighbours, and to about 0.03 electron. A positive imbalance makes Vzz more positive, but uneven p orbitals, which aren't counted, often outweigh it.", "At Sr1, Sr2, Rh, Zn1 and Zn2, a coarser mesh of k-points may change the gradient by up to a quarter, or by 0.04 × 10²¹ V/m² where it is small."]}, "run_times": {"this_property": ["r²SCAN+rVV10 single point with electric field gradients, 2 runs (8 atoms): 22 s (900 k-points) and 32 s (2,166 k-points) on 16 vCPUs (AMD EPYC).", "r²SCAN+rVV10 single point (8 atoms, 576 k-points): 71 s on 4 vCPUs (AMD EPYC).", "Together these used 19 vCPU-minutes."]}}